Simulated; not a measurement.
{"formula": "Ba4RhTi3O12", "space_group": "P3m1", "property": "magnetic moments under pressure", "method": {"name": "r²SCAN, from cells of slightly less and more volume with the shape and atoms relaxed, at 0 K", "program": "dft", "known_error": "In our tests of r²SCAN on three strongly magnetic metals, the net moment's fall with pressure was within 12% of the measured one in two of them, but three times too small in YFe₂, and in 29 crystals whose d ln m/d ln V was 1 or more, another meta-GGA found no magnetic order in half, and typically differed by a factor of two in the rest."}, "notes": ["The remaining notes are on the crystal's structure and ground state.", "Without a U, r²SCAN can turn an insulating oxide or halide with moments into a metal.", "r²SCAN can give a metal moments that are too large, or that the real one lacks, and can choose the wrong order."], "caution": "The crystal's structure or ground state is in some doubt; see the notes after the results.", "structure": {"cell": {"a": 5.723, "c": 28.063}, "sites": [["Ba", "1a", 0, 0, 0], ["Ba", "1a", 0, 0, 0.1549], ["Ba", "1a", 0, 0, 0.4986], ["Ba", "1a", 0, 0, 0.6541], ["Ba", "1b", "1/3", "2/3", 0.2497], ["Ba", "1b", "1/3", "2/3", 0.4033], ["Ba", "1b", "1/3", "2/3", 0.7477], ["Ba", "1b", "1/3", "2/3", 0.9048], ["Ba", "1c", "2/3", "1/3", 0.0774], ["Ba", "1c", "2/3", "1/3", 0.3251], ["Ba", "1c", "2/3", "1/3", 0.5767], ["Ba", "1c", "2/3", "1/3", 0.8261], ["Rh", "1a", 0, 0, 0.2806], ["Rh", "1a", 0, 0, 0.7791], ["Rh", "1b", "1/3", "2/3", 0.6223], ["Ti", "1a", 0, 0, 0.3734], ["Ti", "1a", 0, 0, 0.8767], ["Ti", "1b", "1/3", "2/3", 0.0313], ["Ti", "1b", "1/3", "2/3", 0.127], ["Ti", "1b", "1/3", "2/3", 0.5265], ["Ti", "1c", "2/3", "1/3", 0.2041], ["Ti", "1c", "2/3", "1/3", 0.45], ["Ti", "1c", "2/3", "1/3", 0.7005], ["Ti", "1c", "2/3", "1/3", 0.9541], ["O", "3d", 0.1504, 0.8496, 0.8246], ["O", "3d", 0.1527, 0.8473, 0.3276], ["O", "3d", 0.1827, 0.8173, 0.5753], ["O", "3d", 0.1838, 0.8162, 0.0742], ["O", "3d", 0.4997, 0.5003, 0.1591], ["O", "3d", 0.5006, 0.4994, 0.4912], ["O", "3d", 0.5027, 0.4973, 0.9896], ["O", "3d", 0.5028, 0.4972, 0.6613], ["O", "3d", 0.8289, 0.1711, 0.2397], ["O", "3d", 0.8312, 0.1688, 0.74], ["O", "3d", 0.8319, 0.1681, 0.4114], ["O", "3d", 0.8335, 0.1665, 0.9091]], "relaxed_in": "r²SCAN", "starting_structure": "a guess, made by putting other elements into another crystal's structure, and relaxing or resizing it with learned potentials"}, "values": {"log_moment_slope_with_log_volume": -0.08, "hydrostatic_bulk_modulus_GPa": 139}, "ground_state": {"method": "r²SCAN", "program": "dft", "energy_above_hull_meV_per_atom": 0, "magnetic_order": "ferromagnetic", "kind_of_order_is_decided_in_this_method": false}, "notes_on_the_results": {"notes": ["With 2% less and more volume (steps of 0.02 in ln V), and the shape and atoms relaxed, in the same magnetic order, the pressure changes by +2.94 and −2.60 GPa, which is a bulk modulus of 139 GPa. Each 1% of volume changes a by 0.33% and c by 0.34%.", "The integral of the spin density's size, which is 0.06 μB per atom, changes by +0.06% when squeezed and by −0.24% when stretched, so d ln m/d ln V is −0.08. The net moment doesn't change.", "The remaining notes are on the crystal's structure and ground state.", "The magnetic order is undecided, since the lowest states are too close to rank with confidence.", "The Rh ions lie on a symmetry axis and, by a rough count from the net moment, may have their d level partly filled. Uniform strains that split it led to no clearly lower state, but no run started from a Jahn–Teller distortion that alternates from ion to ion. So r²SCAN could have missed a gap that needs such a distortion, or an order of the orbitals or charges.", "The ground state's Fermi level lies about 0.3 eV below a gap of about 1.2 eV, with 3 holes between them for every 60 atoms.", "The ground state leaves out spin–orbit coupling, which is strong on Rh, and can change or remove the moments, and with them the order and any gap."]}, "run_times": {"this_property": ["r²SCAN relaxation in a fixed cell, 5 runs (60 atoms, 144 k-points, spin-polarised): from 8.5 min (6 steps) to 24 min (10 steps) on 16 vCPUs (Intel Xeon), summing to 77 min."]}}